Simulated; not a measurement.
{"formula": "Y3SeBr7", "space_group": "P3m1", "property": "one free layer's structure and bands, and the energy to peel it off the crystal", "method": {"name": "r²SCAN+rVV10, with HSE06 for the gap that is marked so", "program": "dft", "known_error": "In our tests its exfoliation energies lay within the wide scatter of measurements for three crystals and 35% under the one measurement for a fourth, the gaps of 11 monolayers were on average a fifth narrower than tunnelling spectra give on a substrate (which itself narrows them), and the ionisation energies of three dichalcogenides were within 0.15 eV of the usual values on a substrate, so that with the narrow gaps their affinities came out 0.4 to 0.6 eV too large, while wide-gap BN's ionisation energy was 1.5 eV too small. Those tests were all without HSE06."}, "notes": ["A layer's two faces differ, and the crystal's layers all point one way, so the free layer's energy includes that of the field across it, which the crystal lacks.", "The layer is polar, so its ionisation energies and affinities are for its lower face and then its upper one, by the heights in its structure.", "The layer's values leave out spin–orbit coupling.", "The shortest contact between the crystal's layers is Br–Br.", "The layer was relaxed with about 14 Å of vacuum between its images, keeping its symmetry, and wasn't tested for distortions or unstable vibrations. Its cell is converged to about 0.3% by its stress, with any steps made between relaxations in fixed cells.", "The space group and the ground state are the bulk crystal's, as are the sizes of the errors in the later notes, though their warnings about the method hold for the layer too.", "The remaining notes are on the crystal's structure and ground state.", "The gap of a halide in r²SCAN+rVV10 is typically 25 to 35% too narrow, by our tests."], "caution": "Some of these results are doubtful; see the notes after them.", "values": {"exfoliation_energy_meV_per_Å2": 11.1, "exfoliation_energy_meV_per_atom": 58, "layer_band_gap_eV": 3.71, "layer_gap_is_direct": null, "layer_least_direct_gap_eV": 3.8, "layer_least_direct_gap_at": "Γ", "layer_band_gap_hse06_eV": 4.35, "layer_ionisation_energy_eV": [7.31, 7.56], "layer_electron_affinity_eV": [3.6, 3.85], "layer_step_in_vacuum_level_eV": 0.26, "layer_magnetic_order": "none", "layer_thickness_between_outermost_nuclei_Å": 3.2, "layer_strain_when_freed_percent": 0.3, "layer_spacing_in_the_crystal_Å": 6.3, "shortest_contact_between_layers_Å": 3.9}, "structure": {"free_layer": {"layer_group_in_its_standard_setting": "p3m1", "cell": {"a": 8.177, "b": 8.177, "gamma": 120.0}, "columns": ["element", "x", "y", "height_Å"], "atoms": [["Y", 0.3218, 0.1609, 0.061], ["Y", 0.8391, 0.1609, 0.061], ["Y", 0.8391, 0.6782, 0.061], ["Se", 0.0, 0.0, 1.6], ["Br", 0.6667, 0.3333, -1.6], ["Br", 0.1624, 0.3249, -1.568], ["Br", 0.1624, 0.8376, -1.568], ["Br", 0.6751, 0.8376, -1.568], ["Br", 0.5048, 0.0095, 1.539], ["Br", 0.5048, 0.4952, 1.539], ["Br", 0.9905, 0.4952, 1.539]], "relaxed_in": "r²SCAN+rVV10"}, "bulk_crystal": {"cell": {"a": 8.156, "c": 6.297}, "sites": [["Y", "3d", 0.161, 0.839, 0], ["Se", "1a", 0, 0, 0.2442], ["Br", "1b", "1/3", "2/3", 0.7384], ["Br", "3d", 0.4955, 0.5045, 0.2382], ["Br", "3d", 0.8358, 0.1642, 0.744]], "relaxed_in": "r²SCAN+rVV10", "starting_structure": "a calculated one from the Alexandria database"}}, "ground_state": {"method": "r²SCAN+rVV10", "program": "dft", "energy_above_hull_meV_per_atom": 26, "magnetic_order": "none"}, "notes_on_the_results": {"notes": ["The layer's gap comes out indirect, with its valence top at K and its conduction bottom at Γ, but by under 0.1 eV, too little for the method to settle.", "In HSE06, by the DFT code, at the same positions and without spin–orbit coupling or a dipole correction, the layer's gap is 4.35 eV, indirect by 0.10 eV. The crystal's gap in HSE06 is 4.02 eV."]}, "run_times": {"this_property": ["r²SCAN+rVV10 single point, 8 runs (11 atoms): from 7 s to 11 s (both of those: 45 k-points) on 4 vCPUs (AMD EPYC), summing to 69 s.", "r²SCAN+rVV10 relaxation in a fixed cell, 3 runs (11 atoms, 9 k-points, cell with vacuum): from 14 s (5 steps) to 32 s (4 steps) on 4 vCPUs, summing to 61 s.", "r²SCAN+rVV10 single point with band energies, 2 runs (11 atoms, 9 k-points, cell with vacuum): 18 s (bands at 44 k-points) and 37 s (bands at 55 k-points) on 16 vCPUs (Intel Xeon).", "HSE06 single point with band energies (11 atoms, 9 k-points, bands at 1 k-point, cell with vacuum): 19 s on 32 vCPUs (Intel Xeon).", "HSE06 single point with band energies (11 atoms, 18 k-points, bands at 1 k-point): 11 s on 16 vCPUs (Intel Xeon).", "Together these used 36 vCPU-minutes."]}}